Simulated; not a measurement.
{"step": "CH3OH* → CH3* + OH*", "covered_by": "CH2CHCH2*, 3 in the cell, or 2.7 a nm²", "face": "Mo(110)", "about": "Part of a network of reactions for the thermal atomic layer deposition of Mo on itself. The slab was cut from the crystal at rev-vdW-DF2's lattice (a = 3.149 Å), and is 6.7 Å thick, with its lowest 50% of atoms held. In rev-vdW-DF2's tests of this slab with Cl, CO and an adatom, a finer k-mesh than the energies' moved an energy of adsorption by up to 0.03 eV (1.5%), a wider cell (where the site was the same) by 0.02 eV (0.8%), and more held layers by 0.02 eV (0.9%), where the percentages are of those energies' mean size. ", "method": "Plane-wave PAW DFT in our DFT code. rev-vdW-DF2 made the structures and vibrations, from starts that learned potentials proposed, and r²SCAN+rVV10, optB88-vdW and RPBE are single points on those structures. optB88-vdW is close kin to rev-vdW-DF2, so their agreement shows little. RPBE has no dispersion, so it binds large fragments too weakly, to the slab and to each other. A star marks what is adsorbed. Energies are electronic, with no zero-point energy unless they say so. PET-MAD ran with D3 dispersion. The slab is Mo64, with its lowest 32 atoms held, in a cell of 1.12 nm² by 25 Å, with a dipole correction. Its k-mesh is 2×2 shifted for structures and 3×3 for energies, which are extrapolated from a Gaussian smearing of 0.2 eV. Each energy had a search for lower electronic states. rev-vdW-DF2's also tested for a magnet, and the other methods have spin only where it found one. In a bond or a structure the slab's atoms are marked (s) and the layer's (l), and z is from the slab's highest atom under the layer alone. Atoms count as bonded within 1.22 times the sum of their covalent radii plus 0.1 Å, and hollows of different stacking aren't told apart. Wavenumbers are with the slab held still, so by the reduced mass the stretch of a bond to one of its atoms is too low, by up to about half where that atom is much the lighter. The layer is held still too, so the stretch of a heavy atom's bond to one of its light atoms can be several times too low. The layer's copies are spectators, and whatever the equation names is added to them. Every structure has that same count, which stay whole on the slab but are arranged anew, and its energy is taken against the layer alone, as its own search arranged it, which needn't be the lowest way. What is added can squeeze the spectators into the rest of a small cell, which can cost more than on a wide face at this coverage. Only a metal atom that is added, bare or in a complex, may bond to spectators, and not if one of its ligands is their like. Any other bond to one counts as another species, and so as another step. Whether such a layer would form, or last at a process's temperature, isn't tested here. Each reactant and product is at its lowest found, in a cell of its own with the whole layer.", "the_layer_alone_in_rev-vdW-DF2": {"copies_by_their_bonds": {"C to 1 Mo; C to 2 Mo; C to 3 Mo; H to 1 Mo (×2)": 2, "C to 1 Mo; C to 3 Mo (×2); H to 1 Mo (×2)": 1}}, "search": "The learned potential PET-MAD began 18 scans and 40 guesses with the bonds half made, tried tops in 112 further arrangements of the spectators, and refined the lowest. DFT tried 3 of its lowest paths, and a lower one may exist. Moves between sites, of the spectators too, are taken to be faster than the step.", "known_errors": ["Against 15 barriers of small molecules on Ru, Rh, Ir and NiAl, derived from measurements (three are those of functionals that match molecular beams, one of them RPBE), the mean absolute error was 0.41 eV (46% of the mean size) in rev-vdW-DF2, 0.50 (55%) in r²SCAN+rVV10, 0.35 (39%) in optB88-vdW and 0.16 (18%) in RPBE. On average rev-vdW-DF2 put the 7 from the gas 0.56 eV (77%) too low, the 5 splittings on the surface 0.29 eV (31%) too low and the 3 recombinations 0.28 eV (22%) too high. In rev-vdW-DF2, 29 differences between them of over 0.2 eV (0.87 on average) were 58% off, and 86% had the right sign. So rev-vdW-DF2 missed our pass mark (0.2 eV and 25%, with differences under 50% off and 85% right in sign). RPBE met it. Trends between faces are barely tested. No measured case had a halogen, a precursor or a large ligand, or was on Mo or a silicide.", "That check is of clean faces. Among spectators only two values were checked, water's binding among O on Ru and CO's barrier to burning among O on Rh (with 0.44 of a layer, against the measured 0.5), and the mean absolute error was 0.18 eV (20% of the mean size) in rev-vdW-DF2, 0.33 (37%) in r²SCAN+rVV10, 0.18 (21%) in optB88-vdW and 0.27 (30%) in RPBE. These are too few for a pass.", "A lower arrangement may exist. A fragment that is no step's reactant has seldom had such a start.", "Of 161 random states and tops on covered faces, a search twice as long from another seed found one lower by over 0.1 eV for 29 (18%), by 1.12 eV at most, and only a higher one for 25. It found one for 1 of the 2 that had none.", "In 14 random cases with no spin in the narrower cells, VASP's r²SCAN+rVV10 gave the saddles' heights over their two ends within 0.008 eV of this program's on average (1.0% of their mean size), and 0.04 eV at worst."], "outcome": "On the lowest proposed path DFT couldn't converge this step's saddle, so the barrier is only an estimate, which may be too high or too low. The top is no stationary point: DFT relaxed it with its reacting coordinates held where PET-MAD's path was highest, and with springs on any other bond within the adsorbate that was about to part. ", "top_above_the_reactants_eV": {"clean": {"rev-vdW-DF2": 1.03, "r²SCAN+rVV10": 1.15, "optB88-vdW": 1.02, "RPBE": 1.25}}, "top_above_the_free_molecule_eV": {"clean": {"rev-vdW-DF2": 0.19, "r²SCAN+rVV10": 0.19, "optB88-vdW": 0.15, "RPBE": 0.98}}, "top_above_the_products_eV": {"clean": {"rev-vdW-DF2": 2.99, "r²SCAN+rVV10": 3.33, "optB88-vdW": 2.93, "RPBE": 2.82}}, "reaction_energy_eV": {"covered": {"rev-vdW-DF2": -1.73, "r²SCAN+rVV10": -1.93, "optB88-vdW": -1.7, "RPBE": -1.38, "range": "0.55 eV, 33% of their mean size (0.23 eV without RPBE)", "signs": "agree"}, "clean": {"rev-vdW-DF2": -1.97, "r²SCAN+rVV10": -2.18, "optB88-vdW": -1.91, "RPBE": -1.57}}, "in_rev-vdW-DF2": {"apart": {"CH3OH*": "O to 1 Mo", "CH3*": "C to 3 Mo", "OH*": "O to 3 Mo"}, "at_the_top": {"bonds_to_the_slab_Å": {"O5–Mo(s)": [2.17, 2.23]}, "own_bonds_Å": {"C1–H2": 1.09, "C1–H3": 1.09, "C1–H4": 1.09, "O5–H6": 0.98}, "bader_charge_e": -0.6, "bader_charges_e": {"C1": -0.06, "H2": 0.03, "H3": 0.02, "H4": 0.01, "O5": -1.11, "H6": 0.52}, "work_function_eV": {"the_layer_alone": 3.64, "with_it": 3.69}, "moment_of_the_cell_μB": 0.85, "wavenumbers_cm-1": "126i 32i 74 110 187 205 324 378 388 634 660 677 1354 1359 3010 3169 3188 3516", "to_the_nearest_spectators_Å": ["H3–H(l) 2.44", "O5–H(l) 2.59", "H6–H(l) 2.66"], "structure_Å": "C1 0.00 0.00 3.56; H2 0.40 0.91 4.00; H3 0.67 -0.66 3.01; H4 -0.92 -0.42 3.96; O5 -0.78 0.96 1.67; H6 -1.65 0.75 2.06; Mo(s) -0.33 -0.26 -0.07; Mo(s) -1.33 2.28 -0.04; H(l) 2.58 0.35 1.90; H(l) -0.84 3.44 2.37; H(l) -3.41 -1.24 2.26"}}, "doubts": ["The barrier to getting through the layer from the gas has no estimate here, and may be what limits this step."], "run_times": ["a search for a fragment's layers with the learned potential PET-MAD (128 atoms): 2,305 s on 16 vCPUs (AMD EPYC).", "anneals by molecular dynamics, and relaxations with a learned potential, and not DFT (88 atoms): 115 s on one shared H100.", "relaxations with a learned potential, and not DFT (88 atoms): 1 s on one shared H100.", "rev-vdW-DF2 relaxation of a slab in our DFT code, 4 runs (88 atoms): 65 to 91 s each on 16 vCPUs (AMD EPYC).", "rev-vdW-DF2 single point on a slab in our DFT code, with a search for lower electronic states, 4 runs (88 to 94 atoms): 36 to 677 s each on 16 vCPUs (AMD EPYC, Intel Xeon).", "a search for a fragment's poses with the learned potential PET-MAD (70 atoms): 112 s on 16 vCPUs (AMD EPYC).", "a search for a step's saddles with the learned potential PET-MAD, 2 runs (70 to 94 atoms): 973 to 2,135 s each on 16 vCPUs (AMD EPYC).", "a search for a fragment's poses among spectators with the learned potential PET-MAD (94 atoms): 507 s on 16 vCPUs (AMD EPYC).", "rev-vdW-DF2 search for a saddle and its ends in our DFT code, with the learned potential PET-MAD choosing the steps, 2 runs (94 atoms): 5,605 to 8,540 s each on 16 vCPUs (AMD EPYC).", "r²SCAN+rVV10 single point on a slab in our DFT code, with a search for lower electronic states, 3 runs (88 to 94 atoms): 230 to 565 s each on 16 vCPUs (AMD EPYC).", "optB88-vdW single point on a slab in our DFT code, with a search for lower electronic states, 3 runs (88 to 94 atoms): 41 to 936 s each on 16 vCPUs (AMD EPYC, Intel Xeon).", "RPBE single point on a slab in our DFT code, with a search for lower electronic states, 3 runs (88 to 94 atoms): 42 to 535 s each on 16 vCPUs (AMD EPYC, Intel Xeon).", "rev-vdW-DF2 force constants of an adsorbate by finite differences in our DFT code, 2 runs (94 atoms): 432 to 1,062 s each on 16 vCPUs (AMD EPYC)."]}